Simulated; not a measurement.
{"formula": "CdSnF6", "space_group": "R-3", "property": "dielectric response", "method": {"name": "r²SCAN perturbation theory, at 0 K", "program": "dft", "known_error": "In our tests against measurements, in r²SCAN, electronic permittivities of main-group and closed-shell compounds were typically 4% too high (65 crystals), and static ones under 20 were 4% off (85, mostly measured at room temperature)."}, "notes": ["The indices and the reflectance, at normal incidence, hold well below the gap and above the vibrations, and the polarisability is by Clausius and Mossotti's relation. A single permittivity is a mean over directions, and the single index and the reflectance follow from the mean electronic permittivity. The principal indices are listed lowest first, and the birefringence is their spread.", "Tensors have x along a and y in the plane of a and b, and a Born tensor is that of the atom at its site's listed position, with a row for each direction of the field.", "The listed frequencies are harmonic, at Γ and transverse, with each degenerate set given once. Stability away from Γ wasn't calculated.", "The values leave out spin–orbit coupling.", "The remaining notes are on the crystal's structure and ground state.", "The gap of a halide in r²SCAN is typically 25 to 35% too narrow, by our tests."], "structure": {"cell": {"a": 5.287, "c": 14.849}, "sites": [["Cd", "3a", 0, 0, 0], ["Sn", "3b", 0, 0, 0.5], ["F", "18f", 0.0158, 0.3109, 0.5775]], "relaxed_in": "r²SCAN", "starting_structure": "a calculated one from the Materials Project"}, "values": {"static_permittivity": 5.62, "electronic_permittivity": 2.21, "ionic_permittivity": 3.41, "refractive_index": 1.49, "principal_refractive_indices": [1.481, 1.481, 1.498], "birefringence": 0.018, "reflectance_below_the_gap": 0.038, "electronic_polarisability_Å3_per_formula_unit": 8.22, "static_permittivity_tensor": [[5.43, 0, 0], [0, 5.43, 0], [0, 0, 5.99]], "electronic_permittivity_tensor": [[2.19, 0, 0], [0, 2.19, 0], [0, 0, 2.24]], "born_charges_e": [{"site": "Cd", "mean": 2.44, "tensor": [[2.37, -0.2, 0], [0.2, 2.37, 0], [0, 0, 2.58]]}, {"site": "Sn", "mean": 3.8, "tensor": [[3.76, 0.31, 0], [-0.31, 3.76, 0], [0, 0, 3.88]]}, {"site": "F", "mean": -1.04, "tensor": [[-0.75, 0.04, 0.05], [0.08, -1.3, -0.5], [0.05, -0.49, -1.08]]}], "infrared_active_frequencies_cm-1": [116, 123, 158, 203, 275, 280, 551, 555], "permittivity_that_each_adds": [1.07, 0.63, 0.28, 0.42, 0.01, 0.49, 0.31, 0.19], "other_optical_frequencies_cm-1": [108, 193, 249, 264, 456, 603], "highest_polar_longitudinal_frequency_cm-1": 628}, "ground_state": {"method": "r²SCAN", "program": "dft", "energy_above_hull_meV_per_atom": 0, "magnetic_order": "none"}, "notes_on_the_results": {"notes": ["Of the 3.41 that the ions add to the mean permittivity, 1.07 comes from the vibration at 116 cm⁻¹ (kinetic energy 60% F and 34% Cd), 0.63 from that at 123 cm⁻¹ (53% F and 43% Cd) and 0.49 from that at 280 cm⁻¹ (62% F, 25% Sn and 14% Cd). The polar vibrations' mean frequency, weighted by what each adds and taken over inverse squares, is 151 cm⁻¹.", "The lowest optical vibration's kinetic energy is 100% F, and the highest one's 100% F.", "The structure's symmetry forbids piezoelectricity."]}, "run_times": {"this_property": ["r²SCAN DFPT Γ-point phonons, permittivity and Born charges with their ground state (8 atoms, 98 k-points, further k-points of its own for the field's response): 18 s on 16 vCPUs (AMD EPYC)."]}}